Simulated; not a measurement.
{"formula": "Tm2S3", "space_group": "Ia-3", "property": "the gap in a hybrid made for molecules, with unscreened exchange at long range", "method": {"name": "a long-range corrected hybrid, starting from the crystal as relaxed in r²SCAN", "program": "dft", "settings": {"hybrid": "LC-wPBE"}, "run_in": "LC-ωPBE", "as_run": ["The DFT code calculated the crystal as relaxed in r²SCAN, with no atom moved, in LC-ωPBE, which has no exact exchange at short range and 100% at long range, on PBE."], "in_general": "CAM-B3LYP (Yanai et al., 2004) and LC-ωPBE (Vydrov and Scuseria, 2006) lack a crystal's screening. Spin–orbit coupling and zero-point motion are left out. Allowing for those, in our tests CAM-B3LYP's gaps were 1 to 3 eV too wide in semiconductors and main-group oxides, and LC-ωPBE's 4 to 5, reaching 5 and 7 with partly filled d shells. CAM-B3LYP was within about 1 eV in alkali halides and alkaline-earth fluorides. The DFT code gives the levels and the moments. Our own scripts find the band edges, taking levels between the k-mesh's points from a like hybrid of shorter range.", "caveats": ["The 4f electrons of Tm are held in the core, so these bands lack their levels, some of which may really lie inside a gap.", "Our PAW files hold the 4f electrons of Tm in the core, as those of a trivalent ion, so its 4f moments and levels are left out unless a method treats that shell by name."]}, "notes": ["The DFT code calculated the crystal as relaxed in r²SCAN, with no atom moved, in LC-ωPBE, which has no exact exchange at short range and 100% at long range, on PBE.", "The 4f electrons of Tm are held in the core, so these bands lack their levels, some of which may really lie inside a gap."], "values": {"band_gap_by_LC-ωPBE_in_eV": 8.1}, "structure": {"cell": {"a": 12.488}, "sites": [["Tm", "8a", 0, 0, 0], ["Tm", "24d", 0.2981, 0, 0.25], ["S", "48e", 0.0892, 0.1434, 0.6335]], "relaxed_in": "r²SCAN", "starting_structure": "a measured one from the Crystallography Open Database"}, "notes_on_the_results": {"notes": ["Band gap (LC-ωPBE): 8.10 eV, direct, at Γ. r²SCAN's own gap is 2.64 eV, and direct."]}, "run_times": {"this_calculation": ["LC-ωPBE single point (40 atoms, 3×3×3 k-mesh): 99 s on 32 vCPUs (AMD EPYC).", "The DFT code, double-range-separated hybrid single point with band energies (40 atoms, 3×3×3 k-mesh, bands at 3 k-points): 6.6 min on 32 vCPUs (AMD EPYC).", "Together these used 4.4 vCPU-hours."]}}